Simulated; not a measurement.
{"formula": "Ca2ScRh5B2", "space_group": "P4/mbm", "property": "relaxed structure and formation energy", "method": {"name": "r²SCAN", "program": "dft", "known_error": "On alloys and other crystals with few anions or none in our tests, it missed measured formation enthalpies by 0.05 eV per atom and volumes by 1.5% on average. Its competing phases and elements may have used any of our builds. Put on one zero, their energies agreed within 0.13 meV per atom in nine of ten, but about one magnetic run in fifty ended in another state."}, "notes": ["A learned potential took the relaxation's first steps, and DFT finished it. No distortion of lower symmetry was looked for, except any that an order of spins or orbitals brings, so the crystal may be unstable against one.", "The hull is built from a list of measured and predicted phases of these elements, in the same method. Most of those were relaxed by a learned potential and then loosely by DFT, which in a few left the potential's cell as it was.", "In our tests the cohesive energies of 22 transition metals missed by 0.4 eV per atom on average, and a compound carries its elements' errors in proportion.", "The states at the Fermi level are averaged over about 0.1 eV.", "A label such as Rh1 counts that element's sites, in the structure's order.", "Our list of phases has no other structure of this formula, so none was compared."], "values": {"formation_energy_eV_per_atom": -0.673, "energy_above_hull_meV_per_atom": 36, "cohesive_energy_eV_per_atom": 5.45, "band_gap_eV": 0.0, "states_at_fermi_level_per_eV_per_atom": 0.36, "unenhanced_sommerfeld_coefficient_mJ_per_K2_per_mol_of_atoms": 0.84, "density_g_per_cm3": 7.5, "volume_Å3_per_atom": 14.64, "magnetic_order": "none", "dimensions_of_bonding": 3, "is_polar": false, "nearest_neighbours_Å": {"Rh–B": 2.19, "Sc–Rh": 2.78, "Ca–B": 2.8}, "neighbours": {"Ca": "3 B (1 at 2.80 and 2 at 2.98 Å), 10 Rh (2 at 2.89, 4 at 2.95 and 4 at 3.01 Å) and 2 Ca at 3.04 Å", "Sc": "8 Rh at 2.78 Å and 2 Sc at 3.04 Å", "Rh1": "4 B at 2.27 Å, 6 Rh (4 at 2.77 and 2 at 3.04 Å) and 4 Ca at 2.89 Å", "Rh2": "2 B at 2.19 Å (88° apart), 4 Rh (1 at 2.77, 1 at 2.82 and 2 at 3.04 Å), 2 Sc at 2.78 Å and 4 Ca (2 at 2.95 and 2 at 3.01 Å)", "B": "6 Rh (4 at 2.19 and 2 at 2.27 Å) and 3 Ca (1 at 2.80 and 2 at 2.98 Å)"}, "shortest_distances_of_other_pairs_Å": {"Ca–Sc": 3.62}, "lowest_mixture_of_other_formulas": [{"formula": "Ca7Rh20B14", "space_group": "Fmmm", "share_of_atoms": 0.586, "formation_energy_eV_per_atom": -0.693, "structure_is_from": "the Materials Project"}, {"formula": "CaSc4Rh5", "space_group": "P4/mmm", "share_of_atoms": 0.25, "formation_energy_eV_per_atom": -0.941, "structure_is_from": "OQMD"}, {"formula": "CaRh2", "space_group": "P6_3/mmc", "share_of_atoms": 0.111, "formation_energy_eV_per_atom": -0.448, "structure_is_by_analogy": true}, {"formula": "Ca5Rh2", "space_group": "C2/c", "share_of_atoms": 0.053, "formation_energy_eV_per_atom": -0.333, "structure_is_from": "Alexandria"}], "energy_above_that_mixture_meV_per_atom": 36}, "structure": {"cell": {"a": 9.819, "c": 3.037}, "sites": [["Ca", "4g", 0.1768, 0.6768, 0], ["Sc", "2a", 0, 0, 0], ["Rh", "2c", 0, 0.5, 0.5], ["Rh", "8j", 0.07, 0.2269, 0.5], ["B", "4g", 0.3786, 0.8786, 0]], "relaxed_in": "r²SCAN", "before_relaxation": {"source": "a calculated one from the Alexandria database", "space_group": "P4/mbm", "cell": {"a": 9.914, "c": 3.046}, "sites": [["Ca", "4g", 0.1777, 0.6777, 0], ["Sc", "2a", 0, 0, 0], ["Rh", "2c", 0, 0.5, 0.5], ["Rh", "8j", 0.0691, 0.2269, 0.5], ["B", "4g", 0.3789, 0.8789, 0]]}}, "notes_on_the_results": {"notes": ["The formation energy is relative to fcc Ca, hcp Sc (ferromagnetic in r²SCAN, unlike the real metal; the moments lower that metal by about 40 meV per Sc atom), fcc Rh and α-rhombohedral B.", "No lower state came from starting with parallel spins."]}, "run_times": {"relaxation_and_ground_state": ["The learned potential PET-MAD, first guess at the structure, which DFT may not use (20 atoms): 13 s on 4 vCPUs (AMD EPYC).", "r²SCAN single point, 4 runs (20 atoms): from 30 s (32 k-points, spin-polarised) to 42 s (108 k-points, light settings) on 4 vCPUs (Intel Xeon), summing to 2.2 min.", "r²SCAN single point (20 atoms, 288 k-points): 16 s on 16 vCPUs (Intel Xeon).", "r²SCAN relaxation (20 atoms, 126 k-points, 5 steps): 15 s on 16 vCPUs (Intel Xeon).", "r²SCAN single point with band energies (20 atoms, 144 k-points, bands at 108 k-points): 21 s on 16 vCPUs (Intel Xeon).", "Together these used 24 vCPU-minutes."]}}